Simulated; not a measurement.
{"formula": "CsCoVF6", "space_group": "P-1", "property": "effective masses", "method": {"name": "r²SCAN+U without spin–orbit coupling or phonons, as the bare bands' conductivity masses, averaged over each edge's carriers at 300 K", "program": "The DFT code and BoltzTraP2 26.3.1"}, "notes": ["A carrier's mass is the harmonic mean over directions.", "The distance to the next band is the least at one k-point, among the states within 0.1 eV of the edge.", "A density-of-states mass is that of one band with both spins which would hold as many carriers.", "The moments are held in their order, which a real crystal may have lost at 300 K. Another order, even of nearly the same energy, can halve or double a heavy mass.", "Values are capped at 50 mₑ. A heavier mass is only rough, and the interpolation's noise can make it far too light.", "These masses can depend strongly on the U, and with the same U two codes differed by a quarter in one of our tests. Real carriers in such a crystal may hop as small polarons, which are left out.", "Coordinates of k are in the reciprocal axes of the conventional cell.", "The remaining notes are on the crystal's structure and ground state.", "The crystal's structure is within 0.1 Å of space group C2/m.", "In our tests on five chlorides and bromides, the gap in r²SCAN with a U was up to 1.5 eV too narrow. We have tested no fluoride, whose gap may be several eV too narrow.", "r²SCAN+U can choose the wrong magnetic order, or give one to a crystal that really has none.", "With a U, an order of the d orbitals can distort a crystal far more than it really does."], "caution": "Some of these results are doubtful; see the notes after them.", "values": {"electron_mass_mₑ": "over 50", "electron_masses_by_direction_mₑ": {"at 14° from [1−1−1]": "over 50", "at 14° from [1−11]": "over 50", "at 5° from [11−1]": "over 50"}, "electron_density_of_states_mass_mₑ": 28, "effective_density_of_conduction_states_at_300_K_per_cm3": 3.6e+21, "conduction_bottom_at": "zone-boundary point k = (0.5, 0.5, 0.5)", "distance_to_the_next_conduction_band_of_its_spin_eV": 1.19, "distance_to_the_conduction_bottom_of_the_other_spin_eV": 0.0, "hole_mass_mₑ": 27, "hole_masses_by_direction_mₑ": {"at 4° from c": 16, "at 4° from [1−10]": 24, "at 3° from [11−1]": "over 50"}, "hole_density_of_states_mass_mₑ": 18, "effective_density_of_valence_states_at_300_K_per_cm3": 1.9e+21, "valence_top_at": "zone-boundary point k = (0, 0, 0.5)", "distance_to_the_next_valence_band_of_its_spin_eV": 0.02, "distance_to_the_valence_top_of_the_other_spin_eV": 0.0}, "structure": {"cell": {"a": 7.337, "b": 7.37, "c": 7.373, "alpha": 61, "beta": 60.37, "gamma": 60.49}, "sites": [["Cs", "2i", 0.3744, 0.371, 0.375], ["Co", "1a", 0, 0, 0], ["Co", "1d", 0.5, 0, 0], ["V", "1b", 0, 0, 0.5], ["V", "1c", 0, 0.5, 0], ["F", "2i", 0.0547, 0.0832, 0.6724], ["F", "2i", 0.0586, 0.6714, 0.081], ["F", "2i", 0.0748, 0.6851, 0.6849], ["F", "2i", 0.3089, 0.3266, 0.9324], ["F", "2i", 0.3094, 0.9348, 0.3275], ["F", "2i", 0.3239, 0.9278, 0.9229]], "relaxed_in": "r²SCAN+U (U = 2.3 eV on Co and 1 eV on V)", "starting_structure": "a calculated one from the Alexandria database"}, "ground_state": {"method": "r²SCAN+U", "program": "dft", "energy_above_hull_meV_per_atom": 0, "magnetic_order": "ferrimagnetic", "kind_of_order_is_decided_in_this_method": false}, "notes_on_the_results": {"notes": ["Electrons, whose edge lies at the zone-boundary point k = (0.5, 0.5, 0.5): 110 mₑ at 14° from [1−1−1], 120 at 14° from [1−11] and 850 at 5° from [11−1], with a harmonic mean of 170. Their density-of-states mass, that of one band with both spins which would hold as many carriers as all their valleys do, is 27.6 mₑ. At the edge's own wavevector, the next band of its spin lies 1.24 eV higher. Among the states within 0.1 eV of the edge, that vertical distance falls to about 1.19 eV. The other spin's edge lies at about the same level.", "Holes, whose edge lies at the zone-boundary point k = (0, 0, 0.5): 16.1 mₑ at 4° from c, 24.3 at 4° from [1−10] and 130 at 3° from [11−1], with a harmonic mean of 27.1. Their density-of-states mass, that of one band with both spins which would hold as many carriers as all their valleys do, is 17.8 mₑ. At the edge's own wavevector, the next band of its spin lies 0.08 eV lower. Among the states within 0.1 eV of the edge, that vertical distance falls to about 0.02 eV. The other spin's edge lies at about the same level.", "The gap of these bands, 1.88 eV, is well under HSE06's, 3.58, but HSE06 can overstate the gaps of such compounds, so either may be the nearer.", "The remaining notes are on the crystal's structure and ground state.", "The crystal's relaxation began in space group Imma with 18 atoms in the primitive cell, and didn't keep that symmetry.", "The magnetic order is undecided, since the lowest states are too close to rank with confidence. Its opposed Co and V moments are equal, as in an antiferromagnet, and it counts as ferrimagnetic only because no symmetry relates their sites."], "on_the_method": {"known_error": "We have no test on magnets or on bands as narrow as its electrons' and holes', whose masses depend strongly on the functional and the U, and whose real carriers often hop as small polarons."}}, "run_times": {"this_property": ["r²SCAN+U single point with band energies, 4 runs (18 atoms, 180 k-points, spin-polarised): from 39 s (bands at 320 k-points) to 68 s (bands at 160 k-points) on 16 vCPUs, summing to 3.5 min.", "BoltzTraP2, band interpolation and Boltzmann transport (18 atoms, 6 bands, 232 irreducible k-points): 7 s on 4 vCPUs (AMD EPYC).", "Together these used 56 vCPU-minutes."]}}